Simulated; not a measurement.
{"formula": "NaTlSiF6", "space_group": "P312", "property": "electric field gradients and quadrupole couplings", "method": {"name": "r²SCAN", "program": "dft", "known_error": "In our tests on 74 crystals, 83 quadrupole couplings of various elements lay typically 10% from the measured ones, and within 25% four times in five, though small ones can be far off."}, "notes": ["The gradients are for atoms at rest. Vzz is the tensor's principal value of largest size. A coupling is the size of eQVzz/h, for the isotope's tabulated quadrupole moment Q (Stone, IAEA, INDC(NDS)-0833, 2021).", "Spin–orbit coupling is left out, which can move the gradients at and beside Tl. In our tests it moved some heavy elements' by next to nothing, and Bi's in Bi₂Se₃ by over half.", "We haven't compared a gradient at Tl with measurement, so the known error doesn't cover it.", "The remaining notes are on the crystal's structure and ground state.", "Without spin–orbit coupling, the gap in r²SCAN of a halide of Tl or Pb is typically about 10% too narrow.", "With spin–orbit coupling a gap in r²SCAN is usually too narrow, so it needn't be nearer the real one than the gap without."], "structure": {"cell": {"a": 5.492, "c": 5.633}, "sites": [["Na", "1a", 0, 0, 0], ["Tl", "1d", "1/3", "2/3", 0.5], ["Si", "1e", "2/3", "1/3", 0], ["F", "6l", 0.4097, 0.084, 0.8268]], "relaxed_in": "r²SCAN", "starting_structure": "a calculated one from the Alexandria database"}, "values": {"sites": {"Na": {"Vzz_1e21_V_per_m2": 1.12, "asymmetry": 0.0, "Vzz_axis": "along c", "isotope": "23Na", "quadrupole_coupling_size_MHz": 2.82, "highest_NQR_line_MHz": 1.41}, "Tl": {"Vzz_1e21_V_per_m2": -4.85, "asymmetry": 0.0}, "Si": {"Vzz_1e21_V_per_m2": 0.092, "asymmetry": 0.0}, "F": {"Vzz_1e21_V_per_m2": 11.8, "asymmetry": 0.12}}}, "ground_state": {"method": "r²SCAN", "program": "dft", "energy_above_hull_meV_per_atom": 29, "magnetic_order": "none"}, "run_times": {"this_property": ["r²SCAN single point with electric field gradients (9 atoms, 7×7×7 k-mesh): 18 s on 4 vCPUs (Intel Xeon)."]}}